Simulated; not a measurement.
{"formula": "Y2Au6Si3", "space_group": "P-62m", "property": "Mössbauer parameters", "of": {"nucleus": "197Au"}, "method": {"name": "r²SCAN", "program": "dft", "known_error": "Those of linear gold(I) were 11 to 38% too small, and those of square-planar gold(III) up to 1.9 mm/s off, most of all where the measured one is near zero."}, "notes": ["Spin–orbit coupling is left out, which can move the gradients at and beside Au. In our tests it moved some heavy elements' by next to nothing, and Bi's in Bi₂Se₃ by over half.", "The line was fitted to shifts from −1.47 to +2.45 mm/s, so one outside that range may be further off."], "values": {"sites": {"Au1": {"isomer_shift_mm_per_s": null, "quadrupole_splitting_mm_per_s": 0.97, "Vzz_1e21_V_per_m2": 9.14, "asymmetry": 0.11, "Vzz_axis": "at right angles to c"}, "Au2": {"isomer_shift_mm_per_s": null, "quadrupole_splitting_mm_per_s": 1.71, "Vzz_1e21_V_per_m2": 15.8, "asymmetry": 0.38, "Vzz_axis": "along c"}}}, "structure": {"cell": {"a": 7.532, "c": 4.337}, "sites": [["Y", "2c", "1/3", "2/3", 0], ["Au", "3f", 0.218, 0, 0], ["Au", "3g", 0.6723, 0, 0.5], ["Si", "3g", 0.3551, 0, 0.5]], "relaxed_in": "r²SCAN", "starting_structure": "a calculated one from the Alexandria database"}, "ground_state": {"method": "r²SCAN", "program": "dft", "energy_above_hull_meV_per_atom": 0, "magnetic_order": "none"}, "notes_on_the_results": {"notes": ["The parameters are for atoms at rest. Velocities are for the γ ray of 77.3 keV. The splitting has the sign of eQVzz, for the ground level's tabulated quadrupole moment Q of +547 mb (Stone, IAEA, INDC(NDS)-0833, 2021). A site's number counts its element's sites in the structure's order.", "At Au1 the isomer shift comes out as +3.66 mm/s.", "At Au2 the isomer shift comes out as +3.13 mm/s.", "By Löwdin's projections in the DFT code, Au1's d orbitals hold 9.60 electrons, and dxy + dx²−y² − (dxz + dyz)/2 − dz² is −0.07, with z along the axis of Vzz; Au2's d orbitals hold 9.59 electrons, and dxy + dx²−y² − (dxz + dyz)/2 − dz² is −0.09, with z along the axis of Vzz. These counts move charge from anions to cations, so they compare only between sites with like neighbours, and to about 0.03 electron. A positive imbalance makes Vzz more positive, but uneven p orbitals, which aren't counted, often outweigh it.", "The isomer shift is against a source in Pt, from the density at the nucleus by a straight line that is fitted to the measured shifts of 12 sites. It misses those by nearly a fifth of their range, so the shift isn't given as a value."]}, "run_times": {"this_property": ["r²SCAN single point with electric field gradients (11 atoms, 1,215 k-points): 87 s on 4 vCPUs (Intel Xeon).", "r²SCAN single point with electric field gradients on a coarser k-mesh as a check (11 atoms, 588 k-points): 56 s on 4 vCPUs (Intel Xeon).", "r²SCAN single point (11 atoms, 588 k-points): 41 s on 4 vCPUs (AMD EPYC).", "Together these used 12 vCPU-minutes."]}}